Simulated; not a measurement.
{"formula": "Y2SiO5", "space_group": "C2/c", "property": "relaxed structure and ground state", "method": {"name": "LDA", "program": "dft", "in_general": "The crystal is relaxed with density functional theory in a plane-wave PAW code, using LDA, the local density approximation, with spin. DFT starts from a learned potential's guess (PET-MAD or PET-OMat) where that lies near the starting structure, and from the starting structure too where the guess goes far. A few collinear magnetic orders are tried wherever a moment survives, and the relaxation keeps the starting symmetry unless such an order lowers it. All this is at 0 K, for perfectly ordered crystals, without zero-point energy, spin–orbit coupling, a Hubbard U or long-range dispersion forces.", "caveats": ["Its PAW files were made for PBE, and in tests two programs' LDA formation energies typically differed by 0.01 eV per atom, and by 0.02 in oxides."]}, "structure": {"cell": {"a": 14.306, "b": 6.607, "c": 10.235, "beta": 122.3}, "sites": [["Y", "8f", 0.036, 0.2445, 0.462], ["Y", "8f", 0.1394, 0.1317, 0.8321], ["Si", "8f", 0.1818, 0.4085, 0.3105], ["O", "8f", 0.0191, 0.0969, 0.8996], ["O", "8f", 0.088, 0.5077, 0.1459], ["O", "8f", 0.117, 0.2076, 0.3164], ["O", "8f", 0.2029, 0.1456, 0.6731], ["O", "8f", 0.2006, 0.437, 0.9461]], "relaxed_in": "LDA", "starting_structure": "a measured one from the Crystallography Open Database", "before_relaxation": {"space_group": "C2/c", "cell": {"a": 14.402, "b": 6.721, "c": 10.41, "beta": 122.2}, "sites": [["Y", "8f", 0.037, 0.243, 0.466], ["Y", "8f", 0.141, 0.122, 0.835], ["Si", "8f", 0.181, 0.407, 0.308], ["O", "8f", 0.015, 0.102, 0.897], ["O", "8f", 0.089, 0.498, 0.143], ["O", "8f", 0.118, 0.213, 0.318], ["O", "8f", 0.202, 0.157, 0.67], ["O", "8f", 0.203, 0.429, 0.94]]}}, "values": {"volume_Å3_per_atom": 12.78, "density_g_per_cm3": 4.64, "formation_energy_eV_per_atom": -3.727, "band_gap_eV": 4.91, "least_direct_gap_eV": 4.91, "magnetic_order": "none"}, "measured": ["Measured at an unlisted temperature: a = 14.402 Å, b = 6.721 Å, c = 10.410 Å and β = 122.20° (Kristallografiya 15, 926, 1970; COD 1542007). The relaxed volume is 4.1% smaller. In the measured cell, the relaxed fractional coordinates put every atom within 0.11 Å of its measured place."], "notes_on_the_results": {"notes": ["Relaxed Y₂SiO₅: space group C2/c, 32 atoms in the primitive cell, 12.78 Å³ per atom, 4.64 g/cm³", "Neighbours: Y1 has 7 O at 2.18 to 2.51 Å [1 more O at 3.23 Å]. Y2 has 7 O (6 at 2.18 to 2.26 and 1 at 2.89 Å). Si has 4 O at 1.61 to 1.64 Å [SiO₄ tetrahedron, angles 101 to 115°]. O1 has 4 Y (2 at 2.18, 1 at 2.25 and 1 at 2.32 Å). O2 has 1 Si at 1.63 Å and 3 Y (2 at 2.30 and 1 at 2.89 Å). O3 has 1 Si at 1.64 Å and 3 Y (1 at 2.26, 1 at 2.34 and 1 at 2.51 Å). O4 and O5 have 1 Si at 1.61 to 1.62 Å and 2 Y at 2.25 to 2.30 Å. The shortest Y–Si distance is 3.06 Å, Y–Y 3.33 Å and Si–Si 3.89 Å.", "Formation energy: −3.727 eV per atom, from hcp Y (space group P6_3/mmc), Si (space group Fd-3m) and O₂ molecules.", "Magnetism: no moments survive from a start with parallel spins.", "Band gap (LDA): 4.91 eV, direct, at Γ. The valence bands are as high at the zone-boundary point k = (1, 0, 0), to within 0.01 eV. Here k is in the reciprocal axes of the conventional cell."]}, "run_times": {"this_calculation": ["The learned potential PET-MAD, first guess at the structure, which DFT may not use (32 atoms): 14 s on 4 vCPUs (Intel Xeon).", "LDA single point (32 atoms, 30 k-points, spin-polarised): 48 s on 4 vCPUs (Intel Xeon).", "LDA single point (32 atoms, 108 k-points): 5 s on 16 vCPUs (AMD EPYC).", "LDA relaxation (32 atoms, 30 k-points, 7 steps): 17 s on 16 vCPUs (AMD EPYC).", "LDA single point with band energies (32 atoms, 30 k-points, bands at 64 k-points): 26 s on 16 vCPUs (Intel Xeon).", "LDA single point with band energies (32 atoms, 30 k-points, bands at 10 k-points): 26 s on 4 vCPUs (Intel Xeon).", "Together these used 19 vCPU-minutes."]}}